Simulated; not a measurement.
{"subject": "Diffusion of Be along the Σ7 (21-30)[0001] symmetric tilt boundary of Ru (hcp)", "series": ["Solutes and the host's own atoms diffusing along the Σ7 (21-30)[0001] symmetric tilt boundary of Ru (hcp), in which the moving element changes", "Diffusion of Be along grain boundaries of Ru (hcp), in which the boundary changes", "Diffusion of Be along the Σ7 (21-30)[0001] symmetric tilt boundary of metals, in which the host changes"], "method": "Plane-wave PAW r²SCAN, at a cutoff of 450 eV, with no spin–orbit coupling, zero-point energy, tunnelling or entropy. The periodic cell has 108 sites and one defect, 8.3 Å from its images. Its size is fixed, as are the atoms at its second boundary, 12.2 Å away. The perfect crystal's cell has 96 sites, and meshes that are about as dense. A learned potential proposed the defect's forms and the hops between them, some of several atoms at once, within about 4.5 Å of the boundary. An optimiser of ours then relaxed on r²SCAN's forces the forms that might be lowest, and the forms and saddles of the lowest routes, aiming at 0.03 eV/Å, on 6 k-points and with a Gaussian smearing of 0.25 eV. Those runs had no spin. It passed by those of the host's hops that the potential, corrected by the case's DFT results, put about 0.3 eV or more under their route's top. Hops in which atoms pass from site to site in a ring round the cell were left out. Each relaxed hop was traced from end to end, in steps that move no atom by more than about 1 Å, so a short one may have no points but its ends and its top. No frequencies were calculated. Each energy is a single point on 39 k-points, with a search for lower electronic states, extrapolated from a smearing of 0.15 eV. There the program solves a few k-points and interpolates to the rest, and the search's trials take a coarser mesh. The other methods are such single points on r²SCAN's deciding structures, on 39 k-points, scaled to their own volume of Ru: PBEsol (360 eV, lengths × 0.9954) and RPBE (360 eV, lengths × 1.0116). Lengths, charges and moments are r²SCAN's. A route is a chain of hops that carries Be on without end, at least partly along the named direction, and its migration barrier is its highest point over that defect's lowest form. A guest and its vacancy or extra atom travel together, within about half the cell's width, so routes on which they part are left out. Each activation energy counts from the lowest state in its own cell, so where the boundary binds the mover it can have a higher one than the crystal and still carry more. An activation energy adds the cost of forming that defect from the lowest state of Be in the same cell, with the host's atoms taken from or given to the perfect crystal.", "known_errors": "In random cases without a gap, a second search, twice as hard and on another potential, changed the easiest direction's value by 0.03 eV on average (2% of the mean value), and by over 0.1 eV in 4 of 32, and the other direction's by 0.02 eV on average (1% of the mean value), and by over 0.1 eV in 3 of 32. In tests, mostly of metals' grain boundaries, a new search in a cell of about twice the area changed the easiest direction's value by 0.15 eV on average (8% of the mean value), and by over 0.1 eV in 7 of 12, and the other direction's by 0.13 eV on average (6% of the mean value), and by over 0.1 eV in 3 of 11. One ordered boundary or interface at 0 K isn't a real one, which is more disordered and has many routes.", "lab_check": "This sort missed its lab check, of activation energies in metals. Differences between guests in one metal were off by 0.41 eV, or 148% of their measured size. Differences between metals' self-diffusion were off by 0.50 eV, or 54% of their measured size. Most guests' measurements are of the triple product, which includes segregation, and were compared with the route's top over the guest in the perfect crystal. The median of three of our higher-energy boundaries stood for a polycrystal. Each was taken in its easiest direction, though a real polycrystal needs the harder ones too.", "clean_boundary": {"method": "r²SCAN", "crystal": "hcp", "sigma": 7, "disorientation_deg": 21.79, "energy_J_m2": 1.841, "excess_volume_A": 0.29, "work_of_separation_J_m2": 5.22, "roomiest_hole_radius_A": 2.02, "roomiest_hole_radius_in_the_bulk_A": 1.89, "repeat_in_coincidence_cells": 1, "found_by": "A search of 1,330 trials on interatomic potentials, ranked by the learned PET-MAD, varied the grains' slide, the boundary's number of atoms and its repeat, at the crystal's composition. r²SCAN relaxed the lowest candidates, and this is the lowest of those that ended soundly, or the simplest that ties with it."}, "in_the_perfect_crystal": [{"defect": "Be on a site", "searched": {"PET-MAD": {"starts": 5, "forms": 1}, "r²SCAN": {"forms": 1}}, "forms": [{"form": "A", "Be": {"neighbours_A": {"Ru": [2.63, 2.63, 2.63, 2.63, 2.63, 2.63, 2.69, 2.7, 2.7, 2.7, 2.7, 2.7]}, "next_atom_beyond_those_A": 3.78, "Voronoi_volume_A3": 13.3, "from_the_nearest_Ru_site_A": 0.0, "Bader_charge_e": 1.41}, "over_the_lowest_form_eV": {"r²SCAN": 0.0}}], "lowest_form_over_the_lowest_state_of_Be_here_eV": {"r²SCAN": 0.0, "PBEsol": 0.0, "RPBE": 0.0}}, {"defect": "Be in place of Ru, with one Ru vacancy", "searched": {"PET-MAD": {"starts": 40, "forms": 10, "paths": 28}, "r²SCAN": {"forms": 8, "paths": 2, "further_tops_looked_at": 1}}, "forms": [{"form": "A", "Be": {"neighbours_A": {"Ru": [2.58, 2.58, 2.62, 2.63, 2.63, 2.67, 2.67, 2.68, 2.68, 2.69, 2.69]}, "next_atom_beyond_those_A": 3.72, "Voronoi_volume_A3": 14.1, "from_the_nearest_Ru_site_A": 0.06, "Bader_charge_e": 1.38}, "emptiest_Ru_site_before_it_was_emptied": {"neighbours_A": {"Ru": [2.64, 2.64, 2.64, 2.64, 2.64, 2.64, 2.7, 2.7, 2.7, 2.7, 2.7, 2.7]}, "next_atom_beyond_those_A": 3.78, "Voronoi_volume_A3": 13.5}, "nearest_atom_to_that_site_now_A": 2.59, "Be_to_that_A": 2.7, "over_the_lowest_form_eV": {"r²SCAN": 0.0}}, {"form": "B", "Be": {"neighbours_A": {"Ru": [2.58, 2.58, 2.61, 2.61, 2.64, 2.65, 2.66, 2.66, 2.67, 2.71, 2.75]}, "next_atom_beyond_those_A": 3.73, "Voronoi_volume_A3": 14.1, "from_the_nearest_Ru_site_A": 0.09, "Bader_charge_e": 1.38}, "emptiest_Ru_site_before_it_was_emptied": {"neighbours_A": {"Ru": [2.64, 2.64, 2.64, 2.64, 2.64, 2.64, 2.7, 2.7, 2.7, 2.7, 2.7, 2.7]}, "next_atom_beyond_those_A": 3.78, "Voronoi_volume_A3": 13.5}, "nearest_atom_to_that_site_now_A": 2.61, "Be_to_that_A": 2.79, "over_the_lowest_form_eV": {"r²SCAN": 0.07}}, {"form": "C", "Be": {"neighbours_A": {"Ru": [2.62, 2.62, 2.62, 2.62, 2.65, 2.65, 2.66, 2.66, 2.7, 2.7, 2.72, 2.72]}, "next_atom_beyond_those_A": 3.75, "Voronoi_volume_A3": 13.3, "from_the_nearest_Ru_site_A": 0.04, "Bader_charge_e": 1.41}, "emptiest_Ru_site_before_it_was_emptied": {"neighbours_A": {"Ru": [2.64, 2.64, 2.64, 2.64, 2.64, 2.64, 2.7, 2.7, 2.7, 2.7, 2.7, 2.7]}, "next_atom_beyond_those_A": 3.78, "Voronoi_volume_A3": 13.5}, "nearest_atom_to_that_site_now_A": 2.61, "Be_to_that_A": 4.72, "over_the_lowest_form_eV": {"r²SCAN": 0.1}}], "lowest_form_over_the_lowest_state_of_Be_here_eV": {"r²SCAN": 2.67, "PBEsol": 2.88, "RPBE": 2.51}, "main_hops": [{"hop": 1, "between_forms": ["A", "A"], "atoms_that_move_A": [["Be", 2.77]], "Be_at_the_top": {"neighbours_A": {"Ru": [2.34, 2.34, 2.34, 2.34]}, "next_atom_beyond_those_A": 2.97, "Voronoi_volume_A3": 16.4, "Bader_charge_e": 1.54}, "top_over_its_two_ends_eV": {"r²SCAN": [0.68, 0.68]}, "top_over_the_lowest_form_eV": {"r²SCAN": 0.68}}, {"hop": 2, "between_forms": ["A", "B"], "atoms_that_move_A": [["Ru", 2.55]], "Ru_at_the_top": {"neighbours_A": {"Be": [2.34], "Ru": [2.4, 2.5, 2.62, 2.74, 2.78]}, "next_atom_beyond_those_A": 3.03, "Voronoi_volume_A3": 17.0, "Bader_charge_e": -0.29}, "top_over_its_two_ends_eV": {"r²SCAN": [1.66, 1.59]}, "top_over_the_lowest_form_eV": {"r²SCAN": 1.66}}], "lowest_route_in_any_direction": {"hops_in_a_repeat": 6, "repeat_A": 4.26, "highest_hop": 2, "migration_barrier_eV": {"r²SCAN": 1.66, "PBEsol": 1.72, "RPBE": 1.52}}}, {"defect": "Be as an interstitial, or on a site beside an interstitial Ru atom", "searched": {"PET-MAD": {"starts": 47, "forms": 3, "paths": 24}, "r²SCAN": {"forms": 1, "paths": 1}}, "forms": [{"form": "A", "Be": {"neighbours_A": {"Ru": [2.05, 2.05, 2.05, 2.05, 2.05, 2.05]}, "next_atom_beyond_those_A": 3.31, "Voronoi_volume_A3": 8.6, "from_the_nearest_Ru_site_A": 1.89, "Bader_charge_e": 1.49}, "over_the_lowest_form_eV": {"r²SCAN": 0.0}}], "lowest_form_over_the_lowest_state_of_Be_here_eV": {"r²SCAN": 1.98, "PBEsol": 2.08, "RPBE": 1.88}, "main_hops": [{"hop": 1, "between_forms": ["A", "A"], "atoms_that_move_A": [["Be", 2.13]], "Be_at_the_top": {"neighbours_A": {"Ru": [1.92, 1.92, 1.92]}, "next_atom_beyond_those_A": 2.61, "Voronoi_volume_A3": 9.7, "Bader_charge_e": 1.5}, "top_over_its_two_ends_eV": {"r²SCAN": [1.51, 1.51]}, "top_over_the_lowest_form_eV": {"r²SCAN": 1.51}}], "lowest_route_in_any_direction": {"hops_in_a_repeat": 2, "repeat_A": 4.26, "highest_hop": 1, "migration_barrier_eV": {"r²SCAN": 1.51, "PBEsol": 1.55, "RPBE": 1.42}}}], "at_the_boundary": [{"defect": "Be on a site", "searched": {"PET-MAD": {"starts": 35, "forms": 19}, "r²SCAN": {"forms": 2}}, "forms": [{"form": "A", "Be": {"height_A": 0.71, "neighbours_A": {"Ru": [2.31, 2.37, 2.46, 2.52, 2.52, 2.54, 2.56, 2.56, 2.63]}, "next_atom_beyond_those_A": 3.32, "Voronoi_volume_A3": 12.7, "from_the_nearest_Ru_site_A": 0.31, "Bader_charge_e": 1.5}, "over_the_lowest_form_eV": {"r²SCAN": 0.0}}], "lowest_form_over_the_lowest_state_of_Be_here_eV": {"r²SCAN": 0.0, "PBEsol": 0.0, "RPBE": 0.0}}, {"defect": "Be in place of Ru, with one Ru vacancy", "searched": {"PET-MAD": {"starts": 292, "forms": 281, "paths": 510}, "r²SCAN": {"forms": 11, "paths": 6, "further_tops_looked_at": 8}}, "forms": [{"form": "A", "Be": {"height_A": 0.73, "neighbours_A": {"Ru": [2.26, 2.3, 2.45, 2.48, 2.48, 2.5, 2.51, 2.51, 2.61]}, "next_atom_beyond_those_A": 3.32, "Voronoi_volume_A3": 12.1, "from_the_nearest_Ru_site_A": 0.31, "Bader_charge_e": 1.53}, "emptiest_Ru_site_before_it_was_emptied": {"height_A": 0.61, "neighbours_A": {"Ru": [2.38, 2.41, 2.55, 2.62, 2.62, 2.65, 2.65, 2.69, 2.91, 3.07, 3.07]}, "next_atom_beyond_those_A": 3.51, "Voronoi_volume_A3": 14.0}, "nearest_atom_to_that_site_now_A": 2.07, "Be_to_that_A": 4.27, "over_the_lowest_form_eV": {"r²SCAN": 0.0}}, {"form": "B", "Be": {"height_A": 0.58, "neighbours_A": {"Ru": [2.42, 2.42, 2.5, 2.54, 2.55, 2.58, 2.6, 2.61, 2.62, 2.64]}, "next_atom_beyond_those_A": 3.53, "Voronoi_volume_A3": 12.8, "from_the_nearest_Ru_site_A": 0.06, "Bader_charge_e": 1.45}, "emptiest_Ru_site_before_it_was_emptied": {"height_A": 1.77, "neighbours_A": {"Ru": [2.38, 2.56, 2.58, 2.58, 2.59, 2.6, 2.66, 2.66, 2.75, 2.75, 2.88]}, "next_atom_beyond_those_A": 3.57, "Voronoi_volume_A3": 13.3}, "nearest_atom_to_that_site_now_A": 2.02, "Be_to_that_A": 2.7, "over_the_lowest_form_eV": {"r²SCAN": 1.14}}, {"form": "C", "Be": {"height_A": 1.37, "neighbours_A": {"Ru": [2.13, 2.21, 2.41, 2.41, 2.43, 2.59, 2.59, 2.65]}, "next_atom_beyond_those_A": 3.13, "Voronoi_volume_A3": 12.2, "from_the_nearest_Ru_site_A": 0.57, "Bader_charge_e": 1.51}, "emptiest_Ru_site_before_it_was_emptied": {"height_A": 0.61, "neighbours_A": {"Ru": [2.38, 2.41, 2.55, 2.62, 2.62, 2.65, 2.65, 2.69, 2.91, 3.07, 3.07]}, "next_atom_beyond_those_A": 3.51, "Voronoi_volume_A3": 14.0}, "nearest_atom_to_that_site_now_A": 2.07, "Be_to_that_A": 4.38, "host_atoms_well_off_their_sites": 1, "over_the_lowest_form_eV": {"r²SCAN": 1.32}}, {"form": "D", "Be": {"height_A": 1.86, "neighbours_A": {"Ru": [2.29, 2.37, 2.48, 2.52, 2.52, 2.55, 2.6, 2.77, 2.8, 2.81]}, "next_atom_beyond_those_A": 3.43, "Voronoi_volume_A3": 12.9, "from_the_nearest_Ru_site_A": 0.11, "Bader_charge_e": 1.46}, "emptiest_Ru_site_before_it_was_emptied": {"height_A": 0.56, "neighbours_A": {"Ru": [2.56, 2.59, 2.61, 2.62, 2.65, 2.65, 2.65, 2.66, 2.66, 2.66, 2.66]}, "next_atom_beyond_those_A": 3.6, "Voronoi_volume_A3": 13.4}, "nearest_atom_to_that_site_now_A": 2.37, "Be_to_that_A": 2.75, "over_the_lowest_form_eV": {"r²SCAN": 1.72}}, {"form": "E", "Be": {"height_A": 1.6, "neighbours_A": {"Ru": [2.51, 2.59, 2.6, 2.61, 2.64, 2.65, 2.72, 2.73, 2.78, 2.79]}, "next_atom_beyond_those_A": 3.42, "Voronoi_volume_A3": 15.4, "from_the_nearest_Ru_site_A": 0.19, "Bader_charge_e": 1.39}, "emptiest_Ru_site_before_it_was_emptied": {"height_A": 0.61, "neighbours_A": {"Ru": [2.38, 2.41, 2.55, 2.62, 2.62, 2.65, 2.65, 2.69, 2.91, 3.07, 3.07]}, "next_atom_beyond_those_A": 3.51, "Voronoi_volume_A3": 14.0}, "nearest_atom_to_that_site_now_A": 2.21, "Be_to_that_A": 2.21, "over_the_lowest_form_eV": {"r²SCAN": 1.75}}, {"form": "F", "Be": {"height_A": 0.71, "neighbours_A": {"Ru": [2.27, 2.36, 2.41, 2.52, 2.52, 2.55, 2.56, 2.57, 2.57]}, "next_atom_beyond_those_A": 3.38, "Voronoi_volume_A3": 12.5, "from_the_nearest_Ru_site_A": 0.38, "Bader_charge_e": 1.52}, "emptiest_Ru_site_before_it_was_emptied": {"height_A": 0.59, "neighbours_A": {"Ru": [2.64, 2.64, 2.64, 2.64, 2.65, 2.66, 2.66, 2.7, 2.71, 2.76, 2.88, 2.91]}, "next_atom_beyond_those_A": 3.68, "Voronoi_volume_A3": 14.0}, "nearest_atom_to_that_site_now_A": 2.54, "Be_to_that_A": 5.01, "over_the_lowest_form_eV": {"r²SCAN": 2.0}}], "lowest_form_over_the_lowest_state_of_Be_here_eV": {"r²SCAN": 0.38, "PBEsol": 0.52, "RPBE": 0.39}, "main_hops": [{"hop": 1, "between_forms": ["D", "B"], "atoms_that_move_A": [["Be", 2.79]], "Be_at_the_top": {"height_A": 1.35, "neighbours_A": {"Ru": [2.17, 2.18]}, "next_atom_beyond_those_A": 2.49, "Voronoi_volume_A3": 15.1, "Bader_charge_e": 1.53}, "top_over_its_two_ends_eV": {"r²SCAN": [0.55, 1.13]}, "top_over_the_lowest_form_eV": {"r²SCAN": 2.27}}, {"hop": 2, "between_forms": ["D", "E"], "atoms_that_move_A": [["Ru", 2.55]], "Ru_at_the_top": {"height_A": 0.06, "neighbours_A": {"Be": [2.3], "Ru": [2.37, 2.51, 2.53, 2.72]}, "next_atom_beyond_those_A": 2.92, "Voronoi_volume_A3": 16.0, "Bader_charge_e": -0.26}, "top_over_its_two_ends_eV": {"r²SCAN": [0.93, 0.9]}, "top_over_the_lowest_form_eV": {"r²SCAN": 2.65}}, {"hop": 3, "between_forms": ["A", "C"], "atoms_that_move_A": [["Be", 4.09], ["Ru", 1.34]], "Be_at_the_top": {"height_A": 1.54, "neighbours_A": {"Ru": [2.13, 2.14, 2.17, 2.19, 2.2, 2.44, 2.7]}, "next_atom_beyond_those_A": 3.32, "Voronoi_volume_A3": 11.1, "Bader_charge_e": 1.49}, "top": "A saddle that converged only to 0.19 eV/Å.", "top_over_its_two_ends_eV": {"r²SCAN": [3.23, 1.91]}, "top_over_the_lowest_form_eV": {"r²SCAN": 3.23}}, {"hop": 4, "between_forms": ["A", "F"], "atoms_that_move_A": [["Ru", 2.78]], "Ru_at_the_top": {"height_A": 0.36, "neighbours_A": {"Ru": [2.33, 2.4, 2.45, 2.45, 2.66, 2.66, 2.88, 3.05, 3.05]}, "next_atom_beyond_those_A": 3.42, "Voronoi_volume_A3": 15.9, "Bader_charge_e": 0.01}, "top_over_its_two_ends_eV": {"r²SCAN": [3.45, 1.45]}, "top_over_the_lowest_form_eV": {"r²SCAN": 3.45}}], "lowest_route_along_[0001]": {"hops_in_a_repeat": 6, "repeat_A": {"[0001]": 4.26, "[4-510]": 0.0}, "highest_hop": 2, "migration_barrier_eV": {"r²SCAN": 2.65, "PBEsol": 2.71, "RPBE": 2.44}}, "lowest_route_along_[4-510]": {"hops_in_a_repeat": 8, "repeat_A": {"[0001]": 0.0, "[4-510]": 7.15}, "highest_hop": 4, "migration_barrier_eV": {"r²SCAN": 3.45, "PBEsol": 3.54, "RPBE": 3.17}}}, {"defect": "Be as an interstitial, or on a site beside an interstitial Ru atom", "searched": {"PET-MAD": {"starts": 201, "forms": 67, "paths": 818}, "r²SCAN": {"forms": 11, "paths": 7, "further_tops_looked_at": 12}}, "forms": [{"form": "A", "Be": {"height_A": 0.79, "neighbours_A": {"Ru": [2.11, 2.16, 2.28, 2.47, 2.47, 2.49, 2.5, 2.58, 2.64]}, "next_atom_beyond_those_A": 3.31, "Voronoi_volume_A3": 10.8, "from_the_nearest_Ru_site_A": 1.81, "Bader_charge_e": 1.49}, "over_the_lowest_form_eV": {"r²SCAN": 0.0}}, {"form": "B", "Be": {"height_A": 1.97, "neighbours_A": {"Ru": [2.11, 2.16, 2.27, 2.46, 2.46, 2.49, 2.49, 2.62, 2.63]}, "next_atom_beyond_those_A": 3.3, "Voronoi_volume_A3": 10.9, "from_the_nearest_Ru_site_A": 1.03, "Bader_charge_e": 1.49}, "Ru_atom_farthest_off_a_site": {"height_A": 0.12, "neighbours_A": {"Be": [2.11]}, "next_atom_beyond_those_A": 2.61, "Voronoi_volume_A3": 14.2, "from_the_nearest_Ru_site_A": 1.11}, "Be_to_that_A": 2.11, "host_atoms_well_off_their_sites": 2, "over_the_lowest_form_eV": {"r²SCAN": 0.05}}, {"form": "C", "Be": {"height_A": 0.6, "neighbours_A": {"Ru": [2.09, 2.09, 2.21]}, "next_atom_beyond_those_A": 2.43, "Voronoi_volume_A3": 11.2, "from_the_nearest_Ru_site_A": 1.74, "Bader_charge_e": 1.49}, "over_the_lowest_form_eV": {"r²SCAN": 0.85}}, {"form": "D", "Be": {"height_A": 0.69, "neighbours_A": {"Ru": [2.33, 2.34, 2.37, 2.41, 2.41, 2.5, 2.53, 2.64, 2.73]}, "next_atom_beyond_those_A": 3.03, "Voronoi_volume_A3": 12.2, "from_the_nearest_Ru_site_A": 0.52, "Bader_charge_e": 1.55}, "Ru_atom_farthest_off_a_site": {"height_A": 0.53, "neighbours_A": {"Ru": [2.25, 2.31, 2.48, 2.49, 2.6, 2.77, 2.85], "Be": [2.33]}, "next_atom_beyond_those_A": 3.04, "Voronoi_volume_A3": 13.0, "from_the_nearest_Ru_site_A": 1.7}, "Be_to_that_A": 2.33, "host_atoms_well_off_their_sites": 1, "over_the_lowest_form_eV": {"r²SCAN": 1.33}}, {"form": "E", "Be": {"height_A": 1.28, "neighbours_A": {"Ru": [2.18, 2.28, 2.37, 2.37, 2.4, 2.4]}, "next_atom_beyond_those_A": 2.74, "Voronoi_volume_A3": 11.8, "from_the_nearest_Ru_site_A": 0.82, "Bader_charge_e": 1.51}, "Ru_atom_farthest_off_a_site": {"height_A": 0.22, "neighbours_A": {"Be": [2.18], "Ru": [2.18, 2.51, 2.51, 2.58, 2.76, 2.79, 2.79]}, "next_atom_beyond_those_A": 3.29, "Voronoi_volume_A3": 13.8, "from_the_nearest_Ru_site_A": 1.37}, "Be_to_that_A": 2.18, "host_atoms_well_off_their_sites": 1, "over_the_lowest_form_eV": {"r²SCAN": 2.35}}], "lowest_form_over_the_lowest_state_of_Be_here_eV": {"r²SCAN": 0.03, "PBEsol": 0.1, "RPBE": 0.06}, "main_hops": [{"hop": 1, "between_forms": ["A", "C"], "atoms_that_move_A": [["Be", 2.38]], "Be_at_the_top": {"height_A": 0.08, "neighbours_A": {"Ru": [2.03, 2.07, 2.28, 2.46]}, "next_atom_beyond_those_A": 2.77, "Voronoi_volume_A3": 12.9, "Bader_charge_e": 1.52}, "top_over_its_two_ends_eV": {"r²SCAN": [1.38, 0.54]}, "top_over_the_lowest_form_eV": {"r²SCAN": 1.38}}, {"hop": 2, "between_forms": ["D", "E"], "atoms_that_move_A": [["Be", 3.0], ["Ru", 1.81], ["Ru", 1.4]], "Be_at_the_top": {"height_A": 0.73, "neighbours_A": {"Ru": [2.01, 2.03, 2.1, 2.11, 2.12, 2.19]}, "next_atom_beyond_those_A": 3.19, "Voronoi_volume_A3": 9.2, "Bader_charge_e": 1.49}, "top_over_its_two_ends_eV": {"r²SCAN": [1.62, 0.6]}, "top_over_the_lowest_form_eV": {"r²SCAN": 2.95}}], "lowest_route_along_[0001]": {"hops_in_a_repeat": 3, "repeat_A": {"[0001]": 4.26, "[4-510]": 0.0}, "highest_hop": 1, "migration_barrier_eV": {"r²SCAN": 1.38, "PBEsol": 1.45, "RPBE": 1.29}}, "lowest_route_along_[4-510]": {"hops_in_a_repeat": 4, "repeat_A": {"[0001]": 4.26, "[4-510]": 7.15}, "highest_hop": 2, "migration_barrier_eV": {"r²SCAN": 2.95, "PBEsol": 3.12, "RPBE": 2.79}}}], "result": {"in the perfect crystal": {"carried_in_r²SCAN_by": "Be as an interstitial, or on a site beside an interstitial Ru atom", "activation_energy_eV": {"r²SCAN": 3.49, "PBEsol": 3.63, "RPBE": 3.31}}, "along [0001]": {"carried_in_r²SCAN_by": "Be as an interstitial, or on a site beside an interstitial Ru atom", "activation_energy_eV": {"r²SCAN": 1.41, "PBEsol": 1.54, "RPBE": 1.34}}, "along [4-510]": {"carried_in_r²SCAN_by": "Be as an interstitial, or on a site beside an interstitial Ru atom", "activation_energy_eV": {"r²SCAN": 2.98, "PBEsol": 3.22, "RPBE": 2.84}}, "segregation_energy_eV_negative_if_bound": {"r²SCAN": -1.31, "PBEsol": -1.41, "RPBE": -1.23}, "easiest_direction_less_the_perfect_crystal_eV": {"r²SCAN": -2.08, "PBEsol": -2.08, "RPBE": -1.96}, "with_the_segregation_energy_counted": {"about": "That difference plus the segregation energy is the change in the activation energy of the flux of Be, while it's dilute and in equilibrium with the perfect crystal. A strongly bound one soon fills its sites, and then gains less.", "easiest_direction_less_the_perfect_crystal_eV": {"r²SCAN": -3.38, "PBEsol": -3.49, "RPBE": -3.19}, "agreement": "The methods agree on the sign. In r²SCAN, PBEsol and RPBE that flux has a lower activation energy along the boundary. They span 0.30 eV, or 9% of the largest."}, "log10_rates": {"about": "The common logarithm of (kT/h) exp(−E/kT), per second, with that activation energy as E. The prefactor is assumed, and entropies and correlation are left out, so it may be off by a few powers of ten.", "at_100_C": {"easiest direction": {"r²SCAN": -6.2, "PBEsol": -7.9, "RPBE": -5.2, "spread": 2.7}, "perfect crystal": {"r²SCAN": -34.2, "PBEsol": -36.1, "RPBE": -31.8, "spread": 4.3}}, "at_400_C": {"easiest direction": {"r²SCAN": 2.6, "PBEsol": 1.6, "RPBE": 3.1, "spread": 1.5}, "perfect crystal": {"r²SCAN": -13.0, "PBEsol": -14.0, "RPBE": -11.6, "spread": 2.4}}}}, "structures": {"of": "Be as an interstitial, or on a site beside an interstitial Ru atom, at the boundary, relaxed in r²SCAN", "cell_A": [[4.2623, 7.1544, 0.0], [-4.2623, 7.1544, 0.0], [0.0, 0.0, 24.4834]], "boundary_at_z_A": 12.24, "symbols": "Ru Ru Ru Ru Ru Ru Ru Ru Ru Ru Ru Ru Ru Ru Ru Ru Ru Ru Ru Ru Ru Ru Ru Ru Ru Ru Ru Ru Ru Ru Ru Ru Ru Ru Ru Ru Ru Ru Ru Ru Ru Ru Ru Ru Ru Ru Ru Ru Ru Ru Ru Ru Ru Ru Ru Ru Ru Ru Ru Ru Ru Ru Ru Ru Ru Ru Ru Ru Ru Ru Ru Ru Ru Ru Ru Ru Ru Ru Ru Ru Ru Ru Ru Ru Ru Ru Ru Ru Ru Ru Ru Ru Ru Ru Ru Ru Ru Ru Ru Ru Ru Ru Ru Ru Ru Ru Ru Ru Be", "lowest_form_A": [[1.07, 2.71, 0.56], [3.2, 4.31, 0.59], [1.07, 0.13, 0.99], [3.2, 1.68, 1.77], [1.07, 2.33, 22.51], [3.2, 6.45, 23.43], [1.07, 4.99, 23.68], [3.2, 1.66, 23.88], [1.07, 9.87, 0.56], [3.2, 11.46, 0.59], [1.07, 7.28, 0.99], [3.2, 8.84, 1.77], [1.07, 9.48, 22.51], [3.2, 13.6, 23.43], [1.07, 12.14, 23.68], [3.2, 8.81, 23.88], [1.07, 4.81, 2.06], [3.2, 6.3, 2.33], [1.06, 2.23, 3.12], [3.2, 3.78, 3.29], [1.07, 6.84, 3.82], [3.2, 1.2, 4.27], [1.06, 4.28, 4.76], [3.2, 5.82, 5.02], [1.06, 1.72, 5.72], [3.2, 3.25, 5.97], [1.06, 6.33, 6.5], [3.2, 0.7, 6.85], [1.06, 3.77, 7.43], [3.2, 5.31, 7.65], [1.06, 1.22, 8.36], [3.2, 2.73, 8.65], [1.08, 5.81, 9.09], [3.2, 0.2, 9.41], [1.07, 3.22, 10.14], [3.2, 4.77, 10.25], [1.05, 0.7, 11.17], [3.2, 2.16, 11.42], [3.2, 4.43, 12.82], [1.06, 2.84, 12.84], [3.2, 7.02, 13.26], [1.08, 5.47, 14.03], [3.2, 2.37, 14.36], [1.05, 0.87, 14.66], [3.2, 4.94, 15.39], [1.06, 3.4, 15.57], [3.2, 0.34, 16.18], [1.07, 5.96, 16.55], [3.2, 2.88, 17.04], [1.06, 1.34, 17.31], [3.2, 5.44, 18.0], [1.06, 3.91, 18.25], [3.2, 0.83, 18.79], [1.07, 6.46, 19.18], [3.2, 3.38, 19.71], [1.06, 1.85, 19.93], [3.2, 5.92, 20.66], [1.06, 4.39, 20.93], [3.2, 1.32, 21.36], [1.07, 6.96, 21.81], [3.2, 3.9, 22.41], [1.07, 11.97, 2.06], [3.2, 13.45, 2.33], [1.07, 9.38, 3.12], [3.2, 10.93, 3.29], [1.06, 13.99, 3.82], [3.2, 8.35, 4.27], [1.07, 11.44, 4.76], [3.2, 12.98, 5.01], [1.07, 8.87, 5.72], [3.2, 10.4, 5.97], [1.07, 13.48, 6.5], [3.2, 7.85, 6.9], [1.07, 10.92, 7.43], [3.2, 12.46, 7.66], [1.08, 8.37, 8.36], [3.2, 9.88, 8.64], [1.06, 12.97, 9.09], [3.2, 7.33, 9.53], [1.06, 10.38, 10.14], [3.2, 11.9, 10.23], [1.08, 7.85, 11.17], [3.2, 9.34, 11.42], [1.02, 12.62, 11.62], [3.2, 11.62, 12.8], [1.07, 10.0, 12.84], [3.2, 14.2, 13.53], [1.05, 12.62, 14.03], [3.2, 9.52, 14.33], [1.08, 8.02, 14.66], [3.2, 12.11, 15.38], [1.07, 10.55, 15.57], [3.2, 7.48, 16.12], [1.07, 13.12, 16.55], [3.2, 10.03, 17.04], [1.07, 8.49, 17.31], [3.2, 12.6, 18.0], [1.07, 11.06, 18.25], [3.2, 7.98, 18.78], [1.06, 13.61, 19.18], [3.2, 10.53, 19.7], [1.07, 9.0, 19.93], [3.2, 13.08, 20.66], [1.07, 11.55, 20.93], [3.2, 8.48, 21.36], [1.07, 14.12, 21.81], [3.2, 11.06, 22.41], [1.11, 5.46, 11.62], [-1.06, 6.67, 11.46]], "top_of_the_easiest_route_A": [[1.07, 2.71, 0.56], [3.2, 4.31, 0.59], [1.07, 0.13, 0.99], [3.2, 1.68, 1.77], [1.07, 2.33, 22.51], [3.2, 6.45, 23.43], [1.07, 4.99, 23.68], [3.2, 1.66, 23.88], [1.07, 9.87, 0.56], [3.2, 11.46, 0.59], [1.07, 7.28, 0.99], [3.2, 8.84, 1.77], [1.07, 9.48, 22.51], [3.2, 13.6, 23.43], [1.07, 12.14, 23.68], [3.2, 8.81, 23.88], [1.05, 4.82, 2.06], [3.18, 6.31, 2.32], [1.05, 2.25, 3.12], [3.18, 3.8, 3.29], [1.04, 6.86, 3.81], [3.17, 1.23, 4.27], [1.03, 4.32, 4.75], [3.16, 5.86, 5.01], [1.03, 1.76, 5.7], [3.16, 3.29, 5.95], [1.02, 6.37, 6.5], [3.15, 0.75, 6.88], [1.02, 3.82, 7.41], [3.15, 5.35, 7.65], [1.01, 1.28, 8.33], [3.14, 2.81, 8.65], [1.0, 5.86, 9.09], [3.14, 0.24, 9.5], [1.01, 3.33, 10.12], [3.15, 4.86, 10.25], [0.8, 0.79, 10.88], [3.19, 2.3, 11.3], [3.22, 4.42, 12.8], [1.08, 2.8, 12.82], [3.27, 6.98, 13.28], [1.21, 5.33, 14.05], [3.24, 2.28, 14.31], [1.11, 0.81, 14.63], [3.27, 4.87, 15.41], [1.12, 3.31, 15.58], [3.25, 0.3, 16.18], [1.13, 5.92, 16.54], [3.25, 2.82, 17.05], [1.11, 1.29, 17.32], [3.25, 5.41, 18.01], [1.11, 3.87, 18.25], [3.24, 0.79, 18.81], [1.1, 6.42, 19.19], [3.23, 3.35, 19.71], [1.09, 1.82, 19.93], [3.22, 5.9, 20.66], [1.09, 4.37, 20.93], [3.22, 1.31, 21.37], [1.08, 6.95, 21.81], [3.21, 3.9, 22.41], [1.05, 11.98, 2.06], [3.18, 13.46, 2.32], [1.05, 9.41, 3.12], [3.18, 10.95, 3.28], [1.04, 14.02, 3.81], [3.17, 8.38, 4.27], [1.04, 11.47, 4.75], [3.16, 13.01, 5.01], [1.02, 8.91, 5.71], [3.16, 10.44, 5.96], [1.02, 13.54, 6.49], [3.15, 7.9, 6.88], [1.01, 10.97, 7.41], [3.14, 12.51, 7.65], [1.0, 8.44, 8.36], [3.13, 9.97, 8.64], [1.02, 13.04, 9.09], [3.06, 7.37, 9.45], [1.03, 10.49, 10.1], [3.15, 12.02, 10.27], [0.99, 7.87, 11.14], [3.11, 9.41, 11.36], [1.0, 12.69, 11.63], [3.19, 11.6, 12.81], [1.06, 9.99, 12.84], [3.51, 13.99, 13.7], [1.1, 12.58, 14.03], [3.25, 9.49, 14.32], [1.2, 8.0, 14.68], [3.25, 12.03, 15.39], [1.12, 10.49, 15.56], [3.26, 7.43, 16.13], [1.12, 13.08, 16.55], [3.25, 9.97, 17.05], [1.12, 8.44, 17.32], [3.25, 12.56, 18.01], [1.11, 11.03, 18.25], [3.24, 7.94, 18.79], [1.1, 13.58, 19.19], [3.23, 10.5, 19.7], [1.1, 8.98, 19.94], [3.22, 13.05, 20.66], [1.09, 11.53, 20.93], [3.22, 8.46, 21.36], [1.08, 14.1, 21.81], [3.21, 11.05, 22.41], [1.03, 5.54, 11.66], [-1.89, 7.5, 12.16]]}, "run_times": ["search for forms and paths on the learned potential PET-MAD, 22 runs (95 to 109 atoms): 2 to 589 s each on 8 vCPUs (AMD EPYC, Intel Xeon).", "search for forms and paths on the learned potential PET-MAD, 2 runs (107 to 109 atoms): 2,530 to 3,038 s each on 16 vCPUs (AMD EPYC, Intel Xeon).", "force constants on the learned potential PET-MAD, from which DFT's optimiser starts, 13 runs (107 to 109 atoms): 28 to 159 s each on 8 vCPUs (AMD EPYC, Intel Xeon).", "r²SCAN relaxations of forms, paths and saddles in the DFT code, 16 runs (107 to 109 atoms): 13 to 166 s each on one H100.", "r²SCAN single point, with a search for lower electronic states, in the DFT code, 18 runs (107 to 109 atoms): 36 to 54 s each on one H100.", "PBEsol stresses of the perfect crystal, for its lattice, in the DFT code (2 atoms): 13 s on 16 vCPUs (AMD EPYC).", "PBEsol single point, with a search for lower electronic states, in the DFT code, 15 runs (95 to 109 atoms): 238 to 753 s each on 8 vCPUs (AMD EPYC, AMD EPYC 9755, Intel Xeon).", "RPBE stresses of the perfect crystal, for its lattice, in the DFT code (2 atoms): 13 s on 16 vCPUs (AMD EPYC).", "RPBE single point, with a search for lower electronic states, in the DFT code, 15 runs (95 to 109 atoms): 251 to 857 s each on 8 vCPUs (AMD EPYC, AMD EPYC 9755, Intel Xeon).", "r²SCAN single point, with a search for lower electronic states, in the DFT code (108 atoms): 37 s on one H200.", "r²SCAN relaxations of forms, paths and saddles in the DFT code, 12 runs (95 to 97 atoms): 232 to 610 s each on 8 vCPUs (AMD EPYC 9755).", "r²SCAN single point, with a search for lower electronic states, in the DFT code, 9 runs (95 to 97 atoms): 676 to 1,667 s each on 8 vCPUs (AMD EPYC, AMD EPYC 9755)."]}